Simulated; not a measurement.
{"formula": "SiO2", "space_group": "C222_1", "property": "point defect", "of": {"defect": "C on O's site", "site": ["O", "8c", 0.161, 0.2181, 0.9515]}, "method": {"name": "r²SCAN supercell at one k-point, searched from several starting structures in PBEsol, corrected for its size, and set against HSE06's band edges", "program": "VASP 6.6.1, with our DFT code for the band edges and the permittivity, and pydefect 0.10.1 for the correction", "known_error": "Twenty-four acceptors' levels were 0.26 eV from measured ones on average, and mostly too deep; formation energies were 0.5 eV off for Schottky and Frenkel pairs, nearly all in halides, and a like calculation of neutral oxygen vacancies was 0.8 eV off."}, "notes": ["Charges from +2 to −2 were calculated, in a supercell of 48 atoms whose images lie 9.6 Å apart. There, at one mean-value k-point, away from Γ, VASP relaxed 17 defect structures with PBEsol, and then, with r²SCAN, the best at each charge that the defect held. A relaxation stops, often at its first step in the second functional, once it is predicted to gain under 4 meV more in the first or 8 meV in the second, and that gain is counted. One that runs out of steps may have up to 50 meV left. The size correction (after Kumagai and Oba) uses a static permittivity of 3.8 to 3.9 by axis. Of two sites it is on the one that is lowest at a charge of −2, by 0.00 eV in PBEsol. Its other charges were started only there, and on another site its levels may differ. Of the four sites that O has, only three were calculated.", "Each charge's spin was chosen at a k-point that splits degenerate levels, and in PBEsol unless another came close there, so a higher one may be the true one. Only the nearest neighbours are listed, so longer bonds may be left out.", "The remaining notes are on the crystal's structure and ground state.", "The gap in r²SCAN is typically 20 to 30% too narrow, by our tests."], "caution": "Some of these results are doubtful; see the notes after them.", "values": {"stable_charges": null, "transition_levels": null, "formation_energy_with_fermi_level_at_valence_band_top_eV": null, "formation_energy_with_fermi_level_in_mid_gap_eV": null}, "structure": {"cell": {"a": 4.933, "b": 8.82, "c": 8.209}, "sites": [["Si", "8c", 0.0906, 0.1639, 0.4372], ["O", "4a", 0.809, 0, 0], ["O", "4b", 0, 0.1542, 0.25], ["O", "8c", 0.161, 0.2181, 0.9515]], "relaxed_in": "r²SCAN", "starting_structure": "a calculated one from the Materials Project"}, "ground_state": {"method": "r²SCAN", "program": "our DFT code", "energy_above_hull_meV_per_atom": 9, "magnetic_order": "none"}, "notes_on_the_results": {"notes": ["The band edges are HSE06's, by our DFT code, 7.5 eV apart. Aligned by the mean electrostatic potential, HSE06's valence-band top lies 0.88 eV below r²SCAN's, and its conduction-band bottom 0.27 eV above r²SCAN's, whose gap is 6.34 eV with the supercell's settings. Unless it is said below, a deep level stays put while those edges move, so its depth changes by that edge's shift.", "The defect's levels aren't settled, since at a charge of +2 the whole cell rearranged. Started from the same rearrangement, the perfect supercell gains nothing that matters in PBEsol, so the rearrangement is the defect's own, and reaches too far for this cell.", "The study goes on without counting those runs of the defect, so none of the numbers below is settled. That leaves no calculated state at a charge of +2, though one there may be stable. It may lie far lower, so any formation energy below may be far too high, and any charge beyond those that were calculated is a guess. As the Fermi level rises through the gap, the defect's charge goes from +1 to 0, then −1, then −2. (+1/0) lies 1.32 eV above the valence-band top and 6.17 eV below the conduction-band bottom. (0/−1) lies 5.08 eV above the valence-band top and 2.41 eV below the conduction-band bottom. (−1/−2) lies 7.21 eV above the valence-band top and 0.28 eV below the conduction-band bottom.", "At a charge of −2, it has 2 Si at 1.70 Å, where O had 2 Si at 1.61 Å, and lies 0.6 Å off the site. At a charge of −1, with one unpaired electron and 84% of the atoms' spin on one C, it has 2 Si at 1.76 Å, where O had 2 Si at 1.61 Å, and lies 0.5 Å off the site. At a charge of 0, with two unpaired electrons and 84% of the atoms' spin on one C, it has 2 Si at 1.80 Å, where O had 2 Si at 1.61 Å. At a charge of +1, with one unpaired electron and 85% of the atoms' spin on one C, it has 2 Si at 1.85 Å, where O had 2 Si at 1.61 Å.", "Formation energy, not settled: 3.95 eV with the Fermi level in mid-gap (2.63 eV at the valence-band top and 1.26 eV at the conduction-band bottom), under the conditions of growth that favour the defect most, with chemical potentials, counted from the elements at 0 K, of 0.00 eV for C and −4.22 eV for O, in equilibrium with elemental C and solid SiC from the Materials Project.", "At a charge of −1 the defect can capture a hole from the valence-band top, which frees 5.08 eV. Its luminescence isn't settled, since its levels aren't, so these numbers are only for information. The atoms then move, by 3.9 amu^½ Å in mass-weighted distance, and give 1.21 eV to phonons, so the emission peaks at 3.87 eV. Of that relaxation, 0.46 eV is the correction for the cell's size, mostly for the ions' polarisation beyond it. The motion and its forces are only those within the cell. By the forces that set off that motion, the phonons' mean energy is 87 meV, and so the Huang–Rhys factor is 14. That makes the band 0.76 eV wide at half its height in the cold, and 0.79 eV at 300 K. The two states' parabolas cross 3.1 eV up, which is the classical barrier to capture without light. Any error in HSE06's gap passes into these energies.", "At a charge of +2 and 0 at least one starting structure didn't settle, or rearranged the whole cell, and is left out. It didn't settle on every site, so a lower one may have been missed. That near the conduction-band bottom, and at so high a charge, (−1/−2) may not lie in the gap at all, given the error of the correction for the cell's size.", "These further numbers aren't settled. A state at a charge of +2 isn't counted, since the whole cell rearranged. If it is counted, then by r²SCAN's own states, at +2, +1, 0, −1 and −2, (+2/+1) lies 1.21 eV above the valence-band top.", "The remaining notes are on the crystal's structure and ground state.", "The crystal's relaxation began in space group P2_1 with 12 atoms in the primitive cell, and ended within 0.03 Å of the higher symmetry of space group C222_1.", "The crystal lies 9 meV per atom above another structure of this formula, a measured one (COD 9005017) in space group P3_221."]}, "run_times": {"this_property": ["Our DFT code, r²SCAN single point, 2 runs (12 atoms): 14 s (48 k-points) and 34 s (256 k-points) on 4 vCPUs (AMD EPYC).", "Our DFT code, HSE06 single point with band energies (12 atoms, 32 k-points, bands at 1 k-point): 30 s on 16 vCPUs (AMD EPYC).", "Our DFT code, r²SCAN single point with band energies (12 atoms, 108 k-points, bands at 4 k-points): 21 s on 4 vCPUs (AMD EPYC).", "Our DFT code, r²SCAN DFPT Γ-point phonons, permittivity and Born charges with their ground state (12 atoms, 48 k-points, further k-points of its own for the field's response): 19 s on 16 vCPUs (AMD EPYC).", "pydefect, finite-size charge corrections, 18 runs: 2 to 3 s each on 4 vCPUs (AMD EPYC), summing to 40 s.", "Its runs, timed or not, include those on the perfect crystal, and any on an element, but not those behind its hull of competing phases."]}}